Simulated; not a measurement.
{"formula": "TlIn3S5", "space_group": "C2/m", "property": "Seebeck coefficient against doping and temperature", "of": {"carriers": "electrons"}, "method": {"name": "Boltzmann equation at a constant relaxation time, on r²SCAN's bands with spin–orbit coupling", "program": "The DFT code and BoltzTraP2 26.3.1", "known_error": "In our only tests with gaps over 1 eV in r²SCAN, on three oxides and TiCoSb, whose gaps reach 2.2 eV, it fell short of all 14 measured coefficients, typically by a third. Our checks add no k-points between the lines that a note describes, so a value can occasionally be off by several times what they show, above all where many bands cross near an edge, as in a supercell."}, "notes": ["Each mass is that of one parabolic band with as many electrons and the same conductivity or Seebeck coefficient.", "The values without an axis are for grains of all orientations side by side. In so low a symmetry the axes are the conductivity's principal ones, which are found anew at each doping and temperature.", "While one sign of carrier conducts, the coefficient depends on how the relaxation time changes with energy, and not on its length. The second set of values has scattering in proportion to the density of states, which in doped crystals missed measurements by more, nearly always falling short, and sometimes had the wrong sign.", "The highest power factor is sought among the dopings of 10¹⁷ to 10²¹ per cm³ that give the coefficient the carriers' own sign, and leave the Fermi level within 0.5 eV of the gap.", "Doping only moves the Fermi level in the static crystal's bands, which is crude at 10²¹ per cm³. Phonon drag and polarons are left out, and whether the crystal can be so doped or so heated isn't calculated.", "The remaining notes are on the crystal's structure and ground state.", "The gap in r²SCAN is typically 20 to 30% too narrow, by our tests."], "values": {"net_doping_per_cm3": [1e+18, 1e+19, 1e+20, 1e+21], "seebeck_coefficient_microvolt_per_K": {"300 K": [-519, -324, -156, -54], "600 K": [-642, -445, -256, -99], "900 K": [-703, -505, -310, -132]}, "seebeck_coefficient_with_scattering_by_density_of_states_microvolt_per_K": {"300 K": [-445, -251, -79, -22], "600 K": [-555, -358, -169, -52], "900 K": [-626, -428, -235, -84]}, "seebeck_coefficient_by_axis_microvolt_per_K": {"best conducting": {"300 K": [-523, -328, -158, -65], "600 K": [-650, -452, -263, -108], "900 K": [-711, -513, -318, -138]}, "second": {"300 K": [-502, -307, -141, -20], "600 K": [-614, -416, -226, -62], "900 K": [-671, -473, -278, -101]}, "third": {"300 K": [-564, -371, -205, -41], "600 K": [-666, -468, -273, -89], "900 K": [-714, -515, -319, -134]}}, "conductivity_over_relaxation_time_1e18_per_ohm_m_s": {"300 K": [0.038, 0.37, 3.3, 17], "600 K": [0.025, 0.24, 2.3, 15], "900 K": [0.018, 0.18, 1.8, 14]}, "conductivity_over_relaxation_time_by_axis_1e18_per_ohm_m_s": {"best conducting": {"300 K": [0.075, 0.75, 6.8, 37], "600 K": [0.052, 0.51, 4.8, 34], "900 K": [0.04, 0.4, 3.9, 31]}, "second": {"300 K": [0.032, 0.31, 2.6, 10], "600 K": [0.018, 0.17, 1.6, 8.1], "900 K": [0.011, 0.11, 1.1, 6.8]}, "third": {"300 K": [0.0054, 0.054, 0.57, 4.5], "600 K": [0.0049, 0.048, 0.47, 3.5], "900 K": [0.0039, 0.039, 0.38, 3.0]}}, "fermi_level_above_the_conduction_band_bottom_eV": {"300 K": [-0.09, -0.03, 0.05, 0.17], "600 K": [-0.25, -0.13, -0.01, 0.15], "900 K": [-0.45, -0.27, -0.09, 0.13]}, "conductivity_mass_in_electron_masses": {"300 K": [0.75, 0.76, 0.85, 1.6], "600 K": [1.1, 1.1, 1.2, 1.8], "900 K": [1.5, 1.5, 1.6, 2.1]}, "seebeck_mass_in_electron_masses": {"300 K": [1.2, 1.2, 1.4, 1.8], "600 K": [1.6, 1.6, 1.6, 1.8], "900 K": [1.7, 1.7, 1.7, 1.7]}, "highest_power_factor_over_relaxation_time_1e10_W_per_m_K2_s": {"300 K": 8.9, "600 K": 19, "900 K": 26}, "doping_at_that_power_factor_per_cm3": {"300 K": 3e+20, "600 K": 4e+20, "900 K": 5e+20}, "seebeck_coefficient_at_that_power_factor_microvolt_per_K": {"300 K": -108, "600 K": -162, "900 K": -176}, "gap_of_these_bands_eV": 2.1}, "structure": {"cell": {"a": 20.585, "b": 3.86, "c": 12.926, "beta": 121.52}, "sites": [["Tl", "4i", 0.2372, 0, 0.2987], ["In", "2a", 0, 0, 0], ["In", "2c", 0, 0, 0.5], ["In", "4i", 0.3374, 0, 0.0986], ["In", "4i", 0.4537, 0, 0.6947], ["S", "4i", 0.0725, 0, 0.8894], ["S", "4i", 0.113, 0, 0.4498], ["S", "4i", 0.239, 0, 0.8709], ["S", "4i", 0.4128, 0, 0.8442], ["S", "4i", 0.4357, 0, 0.3435]], "relaxed_in": "r²SCAN", "starting_structure": "a measured one from the Crystallography Open Database"}, "ground_state": {"method": "r²SCAN", "program": "dft", "energy_above_hull_meV_per_atom": 0, "magnetic_order": "none"}, "notes_on_the_results": {"notes": ["The bands have a gap of 2.10 eV, against a gap of 2.13 eV without spin–orbit coupling.", "Within 0.3 eV of their bottom, the conduction bands have minima at Γ (one valley), at a point near k = (0.72, 0.43, −0.11) (4 valleys, 0.10 eV higher) and at the zone-boundary point k = (0.5, 0.5, 0) (2 valleys, 0.26 eV higher). Here k is in the reciprocal axes of the conventional cell. Valleys with a barrier of under 15 meV between them count as one. Where two bands cross, the interpolation can make the crossing look like a valley.", "The sums count the calculated bands' states within 1.2 eV of the band edges, with BoltzTraP2's limit on the Fermi function's argument (fd._FD_XMAX) set to 60. For the second set, our script finds the mean squared velocity at each energy in bins of 0.005 meV, on up to eight randomly shifted k-meshes.", "BoltzTraP2 interpolated the bands from 548 k-points that symmetry leaves distinct, and misses further points near the edges by about 2 meV. The crystal's lattice planes lie up to 11.0 Å apart, so each k-point near a band edge was put on a line of 12 across the zone, at right angles to those planes. As a check, the sums were repeated with lines of half as many, and with a Fourier series that is smoother from one line to the next, each time with other random shifts. That changes the given tables of Seebeck coefficients and conductivities by 1% or less, with a coefficient's size taken as at least 86 μV/K and at most 500."]}, "run_times": {"this_property": ["r²SCAN+SOC single point with band energies, 3 runs (18 atoms, 24 k-points): from 25 s (bands at 36 k-points) to 1.8 min (bands at 183 k-points) on 16 vCPUs (AMD EPYC), summing to 3.0 min.", "r²SCAN+SOC single point with band energies, 2 runs (18 atoms, 24 k-points): 3.8 min (bands at 142 k-points) and 4.1 min (bands at 141 k-points) on 16 vCPUs (Intel Xeon).", "BoltzTraP2, band interpolation and Boltzmann transport, 3 runs (18 atoms, 21 bands): from 12 s (341 irreducible k-points) to 14 s (548 irreducible k-points) on 4 vCPUs (Intel Xeon), summing to 39 s.", "BoltzTraP2, band interpolation and search for valleys (18 atoms, 21 bands, 271 irreducible k-points): 4 s on 4 vCPUs (Intel Xeon).", "Together these used 2.9 vCPU-hours."]}}